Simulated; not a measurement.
{"material": "amorphous Ta₀.₆Hf₀.₄O₂.₃ on Ge₇Sn", "family": "amorphous insulators on silicon, germanium and other cubic channels", "design": {"channel": "Ge7Sn", "host": "Ta", "guest": "Hf", "share": 0.4, "nitrogen": 0}, "what": "one periodic stack of amorphous Ta₀.₆Hf₀.₄O₂.₃ and Ge₇Sn(001), with two interfaces", "formula": "Hf16Sn12Ta24Ge76O108", "method": "A stack is periodic, with two abrupt interfaces on Ge₇Sn(001), and has no native oxide, interlayer, hydrogen or fixed charge. The insulator has just enough extra anions to take the electrons of the faces' cut bonds. The channel is an unstrained, ordered cell of eight atoms, and not a random alloy. The insulator was melted and quenched between the faces by the learned potential PET-MAD, with every mass set to 25 u, under restraints that keep the channel whole, its back bonds free of anions, the anions apart and the film unpolarised. Then r²SCAN relaxed it for up to about eight steps at one k-point, with the channel's inner planes held, and lined up the two sides by the potentials at their atoms. The insulator's edges are medians over 6 cells of the glass alone, which PET-MAD quenched and r²SCAN relaxed. They are from PBE0 with 1/ε∞ of exact exchange, in one snapshot of PET-MAD's zero-point and 300 K vibrations. The channel's edges are HSE06's at r²SCAN's lattice, with the valence edge raised as spin–orbit coupling raises r²SCAN's. The code is our DFT code, but for the channel's lattice and spin–orbit shift and the glass's ε∞, which are VASP's.", "check_against_measurements": {"summary": "This method failed its check, against internal photoemission from one group on 12 channels and photoemission from seven groups on silicon. Between channels, a change in the insulator's conduction edge over the channel's valence edge was 0.68 eV off (root mean square), where 0.5 was allowed and predicting no change gives 0.70. A change of insulator was 0.69 eV off for electrons, against 0.64, and 0.87 for holes, against 0.92. Without silica, both were about twice as far off as predicting no change. Against internal photoemission, the conduction edges of insulators other than silica lay 0.5 eV too low on silicon, on average, and 0.5 eV too high on germanium. Barriers for holes were 0.7 eV too high on average, and Al₂O₃'s and HfO₂'s on silicon 0.9 to 2.3 eV too high. Nine of the alloy channels weren't compared, SiGe among them. The channel's gap, which the barrier for electrons subtracts, is unchecked, as are the density, the permittivity and the bonds.", "properties": {}}, "caveats": ["The potential feels no long-range field, and it sets where the ions near the interface end up, and so the interface's dipole. Melting eight pairs again in r²SCAN moved their mean barriers by up to 0.7 eV, and the standard errors leave that out.", "A stack has a gap if r²SCAN gives it over 0.3 eV at its one k-point. The others are averaged in, and the mean is unsound if they are the majority.", "By our own rule, a cell is partly crystallised if its cations' strongest Bragg peak is over half a perfect crystal's. Glassy ones have 0.15 to 0.4 of it, and some lie between.", "The hybrid's gaps of these glasses can miss those of real films by about 2 eV either way. Silica's is 9.9 eV against a measured 8.9 (Afanas'ev and Stesmans, 2000)."], "caution": "Some of these results are doubtful; see the notes after them.", "this_stack": {"electron_barrier_ev": 1.921, "hole_barrier_ev": 3.691, "r2scan_gap_at_one_k_point_ev": 0.286}, "mean_of_all_stacks": {"electron_barrier_ev": 2.218, "hole_barrier_ev": 3.394, "percent_with_a_gap": 80.0}, "partly_crystallised": false, "strongest_bragg_peak_of_the_cations": 0.165, "mean_atom_of_the_channel_faces": {"bonds_to_insulator_anions": 2.0, "bonds_to_insulator_cations": 0.0, "bonds_along_the_face": 0.0, "share_with_under_four_bonds": 0.0}, "largest_force_left_ev_angstrom": 0.059, "quench_ps": 13.8, "structure_from_learned_potential": {"lattice_angstrom": [[11.592, 0.0, 0.0], [0.0, 11.592, 0.0], [0.0, 0.0, 33.351]], "sites_fractional": [["Ge", 0.0451, 0.0218, 0.4401], ["Ge", 0.2346, 0.233, 0.4299], ["Ge", 0.9918, 0.4455, 0.436], ["Ge", 0.2558, 0.7693, 0.4395], ["Ge", 0.4844, 0.9458, 0.4387], ["Ge", 0.763, 0.2743, 0.4441], ["Ge", 0.5482, 0.5545, 0.4539], ["Ge", 0.7628, 0.7536, 0.4376], ["Ge", 0.1197, 0.3573, 0.3856], ["Sn", 0.3942, 0.1153, 0.3948], ["Ge", 0.1377, 0.8848, 0.3915], ["Sn", 0.3778, 0.6154, 0.3996], ["Ge", 0.6299, 0.3919, 0.4004], ["Sn", 0.8709, 0.1169, 0.3987], ["Ge", 0.6281, 0.8605, 0.3915], ["Sn", 0.8966, 0.6202, 0.396], ["Ge", 0.9912, 0.2399, 0.3463], ["Ge", 0.2558, 0.0028, 0.347], ["Ge", 0.0116, 0.7588, 0.3494], ["Ge", 0.2463, 0.4942, 0.3496], ["Ge", 0.5124, 0.2621, 0.3517], ["Ge", 0.7433, 0.9943, 0.3496], ["Ge", 0.4988, 0.7442, 0.3488], ["Ge", 0.7523, 0.5021, 0.3506], ["Ge", 0.125, 0.125, 0.3056], ["Ge", 0.375, 0.375, 0.3056], ["Ge", 0.125, 0.625, 0.3056], ["Ge", 0.375, 0.875, 0.3056], ["Ge", 0.625, 0.125, 0.3056], ["Ge", 0.875, 0.375, 0.3056], ["Ge", 0.625, 0.625, 0.3056], ["Ge", 0.875, 0.875, 0.3056], ["Ge", 0.0041, 0.9959, 0.2636], ["Ge", 0.2459, 0.2541, 0.2636], ["Ge", 0.0041, 0.4959, 0.2636], ["Ge", 0.2459, 0.7541, 0.2636], ["Ge", 0.5041, 0.9959, 0.2636], ["Ge", 0.7459, 0.2541, 0.2636], ["Ge", 0.5041, 0.4959, 0.2636], ["Ge", 0.7459, 0.7541, 0.2636], ["Ge", 0.125, 0.375, 0.2187], ["Sn", 0.375, 0.125, 0.2187], ["Ge", 0.125, 0.875, 0.2187], ["Sn", 0.375, 0.625, 0.2187], ["Ge", 0.625, 0.375, 0.2187], ["Sn", 0.875, 0.125, 0.2187], ["Ge", 0.625, 0.875, 0.2187], ["Sn", 0.875, 0.625, 0.2187], ["Ge", 0.0041, 0.2541, 0.1738], ["Ge", 0.2459, 0.9959, 0.1738], ["Ge", 0.0041, 0.7541, 0.1738], ["Ge", 0.2459, 0.4959, 0.1738], ["Ge", 0.5041, 0.2541, 0.1738], ["Ge", 0.7459, 0.9959, 0.1738], ["Ge", 0.5041, 0.7541, 0.1738], ["Ge", 0.7459, 0.4959, 0.1738], ["Ge", 0.125, 0.125, 0.1318], ["Ge", 0.375, 0.375, 0.1318], ["Ge", 0.125, 0.625, 0.1318], ["Ge", 0.375, 0.875, 0.1318], ["Ge", 0.625, 0.125, 0.1318], ["Ge", 0.875, 0.375, 0.1318], ["Ge", 0.625, 0.625, 0.1318], ["Ge", 0.875, 0.875, 0.1318], ["Ge", 0.9951, 0.9991, 0.0871], ["Ge", 0.2573, 0.2439, 0.0911], ["Ge", 0.0007, 0.4954, 0.0921], ["Ge", 0.2377, 0.7651, 0.0917], ["Ge", 0.5007, 0.0039, 0.0884], ["Ge", 0.742, 0.2581, 0.084], ["Ge", 0.5093, 0.4918, 0.0911], ["Ge", 0.7473, 0.7596, 0.0906], ["Ge", 0.1309, 0.3714, 0.0551], ["Sn", 0.3785, 0.1287, 0.0373], ["Ge", 0.1218, 0.8779, 0.0434], ["Sn", 0.3756, 0.6316, 0.0554], ["Ge", 0.6203, 0.3927, 0.0372], ["Sn", 0.8707, 0.1269, 0.037], ["Ge", 0.6314, 0.8889, 0.0474], ["Sn", 0.878, 0.6293, 0.047], ["Ge", 0.0368, 0.2516, 0.0052], ["Ge", 0.2133, 0.0205, 0.9975], ["Ge", 0.0481, 0.7089, 0.0027], ["Ge", 0.2428, 0.5026, 0.0147], ["Ge", 0.4528, 0.316, 0.9947], ["Ge", 0.7297, 0.0007, 0.9913], ["Ge", 0.5069, 0.7569, 0.0129], ["Ge", 0.711, 0.5653, 0.9981], ["O", 0.4274, 0.5402, 0.6834], ["Ta", 0.4642, 0.5734, 0.7398], ["Hf", 0.7198, 0.1186, 0.8425], ["O", 0.7131, 0.3715, 0.8004], ["Hf", 0.1528, 0.6622, 0.5347], ["O", 0.5749, 0.0332, 0.5695], ["O", 0.7519, 0.8881, 0.7119], ["O", 0.0304, 0.7646, 0.5484], ["O", 0.308, 0.9214, 0.8035], ["O", 0.4714, 0.3579, 0.8203], ["O", 0.5941, 0.657, 0.9854], ["O", 0.3653, 0.7543, 0.6408], ["O", 0.7548, 0.9036, 0.9516], ["O", 0.4005, 0.8325, 0.987], ["Ta", 0.9041, 0.6365, 0.9172], ["O", 0.2567, 0.9162, 0.699], ["O", 0.9939, 0.0364, 0.8648], ["O", 0.5227, 0.5629, 0.5069], ["Ta", 0.3233, 0.0662, 0.8411], ["O", 0.0574, 0.2536, 0.6038], ["O", 0.6714, 0.6147, 0.6288], ["O", 0.2864, 0.4164, 0.6403], ["Ta", 0.1243, 0.2535, 0.7298], ["O", 0.2957, 0.7215, 0.9176], ["O", 0.663, 0.6532, 0.4581], ["O", 0.517, 0.2179, 0.7211], ["O", 0.6293, 0.7296, 0.8602], ["O", 0.524, 0.8351, 0.9198], ["Hf", 0.5283, 0.5982, 0.8473], ["O", 0.3046, 0.737, 0.5472], ["Hf", 0.7969, 0.953, 0.6587], ["O", 0.1693, 0.7276, 0.8424], ["O", 0.5247, 0.9876, 0.7298], ["O", 0.8686, 0.1032, 0.8022], ["O", 0.5303, 0.7699, 0.5659], ["O", 0.2711, 0.2788, 0.7129], ["O", 0.622, 0.4687, 0.8761], ["Ta", 0.7901, 0.7232, 0.6067], ["Ta", 0.3116, 0.6011, 0.6429], ["Ta", 0.2723, 0.9012, 0.64], ["O", 0.4452, 0.4072, 0.744], ["O", 0.0959, 0.2671, 0.7868], ["Ta", 0.1289, 0.9328, 0.7344], ["O", 0.643, 0.8374, 0.79], ["Ta", 0.5244, 0.09, 0.6808], ["Ta", 0.5406, 0.1292, 0.9238], ["O", 0.0952, 0.4333, 0.7365], ["Ta", 0.4904, 0.2505, 0.7777], ["O", 0.4226, 0.1714, 0.8747], ["O", 0.9266, 0.0614, 0.6488], ["O", 0.8344, 0.8216, 0.4758], ["O", 0.8671, 0.4511, 0.7443], ["O", 0.3054, 0.5373, 0.5176], ["Hf", 0.7766, 0.393, 0.8583], ["O", 0.5671, 0.3761, 0.6526], ["Ta", 0.2165, 0.4082, 0.5099], ["Ta", 0.5195, 0.9074, 0.5969], ["O", 0.0191, 0.363, 0.968], ["O", 0.6774, 0.8664, 0.6248], ["O", 0.5648, 0.9876, 0.4807], ["O", 0.0733, 0.9808, 0.7881], ["O", 0.6083, 0.1581, 0.7998], ["O", 0.6493, 0.115, 0.9671], ["Ta", 0.0588, 0.4155, 0.9164], ["Ta", 0.74, 0.5074, 0.7716], ["O", 0.0168, 0.599, 0.7868], ["O", 0.9232, 0.8068, 0.8022], ["Ta", 0.965, 0.444, 0.6934], ["Hf", 0.4044, 0.3441, 0.6796], ["O", 0.4075, 0.5087, 0.8816], ["O", 0.4277, 0.1904, 0.6525], ["O", 0.0022, 0.0059, 0.5692], ["O", 0.4899, 0.2886, 0.9418], ["Ta", 0.9394, 0.9668, 0.82], ["O", 0.8436, 0.2276, 0.8632], ["O", 0.5356, 0.7221, 0.7215], ["O", 0.2443, 0.3217, 0.5563], ["O", 0.2912, 0.3149, 0.4704], ["O", 0.0654, 0.2788, 0.8896], ["O", 0.9744, 0.7305, 0.9563], ["O", 0.1852, 0.1309, 0.8457], ["O", 0.435, 0.0378, 0.9455], ["Ta", 0.3615, 0.8641, 0.9302], ["Ta", 0.2693, 0.7638, 0.8026], ["O", 0.6936, 0.2237, 0.488], ["O", 0.1248, 0.142, 0.9838], ["O", 0.2125, 0.4526, 0.9157], ["O", 0.8143, 0.4271, 0.6665], ["Ta", 0.0695, 0.4524, 0.7959], ["O", 0.2265, 0.9412, 0.9537], ["O", 0.341, 0.6457, 0.7636], ["O", 0.7965, 0.7817, 0.5573], ["O", 0.4204, 0.5629, 0.5939], ["O", 0.7766, 0.9326, 0.8455], ["O", 0.1383, 0.8202, 0.6316], ["O", 0.8008, 0.0139, 0.5279], ["O", 0.1146, 0.0944, 0.7233], ["O", 0.1926, 0.6336, 0.6778], ["Hf", 0.9215, 0.8857, 0.5243], ["O", 0.3719, 0.1533, 0.7911], ["O", 0.1706, 0.7136, 0.4778], ["O", 0.0986, 0.4856, 0.5478], ["O", 0.6269, 0.0286, 0.887], ["O", 0.3395, 0.4158, 0.9854], ["Ta", 0.6685, 0.4892, 0.6642], ["O", 0.891, 0.8095, 0.6417], ["Hf", 0.1481, 0.4018, 0.5988], ["O", 0.1871, 0.0465, 0.6325], ["O", 0.046, 0.473, 0.6464], ["O", 0.1352, 0.1404, 0.4546], ["Hf", 0.2465, 0.5959, 0.8794], ["O", 0.1435, 0.5939, 0.9879], ["O", 0.3808, 0.6863, 0.8383], ["O", 0.3742, 0.8555, 0.4598], ["O", 0.0568, 0.5881, 0.8991], ["O", 0.1878, 0.4838, 0.8304], ["Hf", 0.6792, 0.8629, 0.8998], ["O", 0.0305, 0.9556, 0.4856], ["O", 0.0984, 0.46, 0.4729], ["Hf", 0.6575, 0.0779, 0.5171], ["O", 0.8883, 0.4632, 0.9013], ["O", 0.9953, 0.8705, 0.7148], ["Ta", 0.0438, 0.0931, 0.6115], ["O", 0.359, 0.9311, 0.5908], ["O", 0.6377, 0.2505, 0.8791], ["Hf", 0.9665, 0.7176, 0.7481], ["Ta", 0.6119, 0.8557, 0.737], ["O", 0.7842, 0.5864, 0.9518], ["O", 0.6748, 0.0842, 0.6639], ["O", 0.0012, 0.2818, 0.6936], ["Hf", 0.7679, 0.7437, 0.8198], ["O", 0.9667, 0.6219, 0.6971], ["O", 0.7807, 0.565, 0.8266], ["O", 0.8345, 0.7428, 0.8833], ["O", 0.9529, 0.3853, 0.8278], ["Hf", 0.4859, 0.3505, 0.879], ["O", 0.9099, 0.6163, 0.6077], ["O", 0.5695, 0.5743, 0.7884], ["Ta", 0.4336, 0.6426, 0.5471], ["O", 0.1818, 0.6022, 0.6027], ["O", 0.8811, 0.3635, 0.4606], ["O", 0.3386, 0.9504, 0.8802], ["O", 0.7942, 0.6747, 0.7613], ["O", 0.1468, 0.778, 0.7608], ["Hf", 0.0138, 0.2046, 0.8401], ["O", 0.6452, 0.5174, 0.72], ["O", 0.4692, 0.955, 0.6531], ["Hf", 0.0486, 0.6704, 0.6406]]}, "structure_after_r2scan": {"lattice_angstrom": [[11.592, 0.0, 0.0], [0.0, 11.592, 0.0], [0.0, 0.0, 33.351]], "sites_fractional": [["Ge", 0.0372, 0.0186, 0.4353], ["Ge", 0.2265, 0.2292, 0.4261], ["Ge", 0.9907, 0.4472, 0.4323], ["Ge", 0.2532, 0.7731, 0.4351], ["Ge", 0.4828, 0.9461, 0.4342], ["Ge", 0.761, 0.2759, 0.4406], ["Ge", 0.5415, 0.5515, 0.4482], ["Ge", 0.7543, 0.7519, 0.4333], ["Ge", 0.1169, 0.3571, 0.3832], ["Sn", 0.392, 0.1178, 0.3936], ["Ge", 0.1354, 0.8872, 0.3889], ["Sn", 0.3716, 0.6166, 0.3983], ["Ge", 0.6311, 0.3941, 0.399], ["Sn", 0.8643, 0.1156, 0.3978], ["Ge", 0.6248, 0.8602, 0.3884], ["Sn", 0.8948, 0.6226, 0.395], ["Ge", 0.9881, 0.2374, 0.3453], ["Ge", 0.2559, 0.0036, 0.3454], ["Ge", 0.0109, 0.7584, 0.3478], ["Ge", 0.2449, 0.4929, 0.3479], ["Ge", 0.5126, 0.2636, 0.3506], ["Ge", 0.7412, 0.9938, 0.3476], ["Ge", 0.4962, 0.7419, 0.3473], ["Ge", 0.7526, 0.503, 0.3492], ["Ge", 0.125, 0.125, 0.3056], ["Ge", 0.375, 0.375, 0.3056], ["Ge", 0.125, 0.625, 0.3056], ["Ge", 0.375, 0.875, 0.3056], ["Ge", 0.625, 0.125, 0.3056], ["Ge", 0.875, 0.375, 0.3056], ["Ge", 0.625, 0.625, 0.3056], ["Ge", 0.875, 0.875, 0.3056], ["Ge", 0.0041, 0.9959, 0.2636], ["Ge", 0.2459, 0.2541, 0.2636], ["Ge", 0.0041, 0.4959, 0.2636], ["Ge", 0.2459, 0.7541, 0.2636], ["Ge", 0.5041, 0.9959, 0.2636], ["Ge", 0.7459, 0.2541, 0.2636], ["Ge", 0.5041, 0.4959, 0.2636], ["Ge", 0.7459, 0.7541, 0.2636], ["Ge", 0.125, 0.375, 0.2187], ["Sn", 0.375, 0.125, 0.2187], ["Ge", 0.125, 0.875, 0.2187], ["Sn", 0.375, 0.625, 0.2187], ["Ge", 0.625, 0.375, 0.2187], ["Sn", 0.875, 0.125, 0.2187], ["Ge", 0.625, 0.875, 0.2187], ["Sn", 0.875, 0.625, 0.2187], ["Ge", 0.0041, 0.2541, 0.1738], ["Ge", 0.2459, 0.9959, 0.1738], ["Ge", 0.0041, 0.7541, 0.1738], ["Ge", 0.2459, 0.4959, 0.1738], ["Ge", 0.5041, 0.2541, 0.1738], ["Ge", 0.7459, 0.9959, 0.1738], ["Ge", 0.5041, 0.7541, 0.1738], ["Ge", 0.7459, 0.4959, 0.1738], ["Ge", 0.125, 0.125, 0.1318], ["Ge", 0.375, 0.375, 0.1318], ["Ge", 0.125, 0.625, 0.1318], ["Ge", 0.375, 0.875, 0.1318], ["Ge", 0.625, 0.125, 0.1318], ["Ge", 0.875, 0.375, 0.1318], ["Ge", 0.625, 0.625, 0.1318], ["Ge", 0.875, 0.875, 0.1318], ["Ge", 0.9949, 0.9968, 0.0868], ["Ge", 0.2558, 0.2453, 0.0907], ["Ge", 0.9999, 0.4944, 0.0916], ["Ge", 0.2392, 0.7633, 0.0916], ["Ge", 0.5005, 0.0043, 0.0878], ["Ge", 0.7408, 0.2565, 0.0838], ["Ge", 0.5074, 0.4924, 0.0908], ["Ge", 0.7475, 0.7601, 0.0902], ["Ge", 0.1294, 0.371, 0.0535], ["Sn", 0.3752, 0.1287, 0.036], ["Ge", 0.1225, 0.8757, 0.0429], ["Sn", 0.3733, 0.6292, 0.0538], ["Ge", 0.6172, 0.3914, 0.0361], ["Sn", 0.8692, 0.124, 0.0358], ["Ge", 0.6277, 0.8852, 0.0463], ["Sn", 0.8777, 0.629, 0.0462], ["Ge", 0.0373, 0.2468, 0.0046], ["Ge", 0.2112, 0.0192, 0.9968], ["Ge", 0.0454, 0.7074, 0.0015], ["Ge", 0.2415, 0.5013, 0.0125], ["Ge", 0.4489, 0.3146, 0.9935], ["Ge", 0.7268, 0.9953, 0.9909], ["Ge", 0.5068, 0.7502, 0.0113], ["Ge", 0.7115, 0.563, 0.9985], ["O", 0.421, 0.5367, 0.6805], ["Ta", 0.4571, 0.5686, 0.7372], ["Hf", 0.7145, 0.1141, 0.8407], ["O", 0.7063, 0.3678, 0.7978], ["Hf", 0.1441, 0.6585, 0.5283], ["O", 0.5662, 0.028, 0.5646], ["O", 0.7445, 0.8814, 0.7089], ["O", 0.023, 0.7612, 0.5418], ["O", 0.3018, 0.9159, 0.8004], ["O", 0.4652, 0.3507, 0.8181], ["O", 0.5984, 0.6562, 0.9826], ["O", 0.357, 0.749, 0.6374], ["O", 0.7492, 0.9009, 0.9498], ["O", 0.4014, 0.8234, 0.9836], ["Ta", 0.9008, 0.6343, 0.9166], ["O", 0.2476, 0.9128, 0.6948], ["O", 0.9892, 0.0357, 0.8624], ["O", 0.5138, 0.5588, 0.5015], ["Ta", 0.319, 0.0622, 0.8394], ["O", 0.0484, 0.2491, 0.5996], ["O", 0.6664, 0.6107, 0.6262], ["O", 0.28, 0.4116, 0.6375], ["Ta", 0.1155, 0.2483, 0.7269], ["O", 0.2909, 0.7191, 0.914], ["O", 0.6479, 0.6579, 0.453], ["O", 0.5104, 0.2134, 0.7185], ["O", 0.6235, 0.7251, 0.8576], ["O", 0.5182, 0.8326, 0.9157], ["Hf", 0.5218, 0.5946, 0.8453], ["O", 0.296, 0.7312, 0.5425], ["Hf", 0.7869, 0.9485, 0.6558], ["O", 0.1607, 0.7235, 0.8396], ["O", 0.5154, 0.9806, 0.7265], ["O", 0.8614, 0.0957, 0.7991], ["O", 0.5221, 0.7661, 0.5614], ["O", 0.2615, 0.2742, 0.7095], ["O", 0.6154, 0.4638, 0.8728], ["Ta", 0.7835, 0.7201, 0.603], ["Ta", 0.3047, 0.5951, 0.6391], ["Ta", 0.2644, 0.8961, 0.6359], ["O", 0.4373, 0.4024, 0.7414], ["O", 0.0892, 0.2631, 0.784], ["Ta", 0.1232, 0.927, 0.7317], ["O", 0.6384, 0.8356, 0.7877], ["Ta", 0.5154, 0.0844, 0.6782], ["Ta", 0.5393, 0.1261, 0.9231], ["O", 0.0855, 0.4285, 0.7332], ["Ta", 0.4868, 0.244, 0.7756], ["O", 0.4174, 0.1666, 0.8723], ["O", 0.9155, 0.0565, 0.6444], ["O", 0.825, 0.8202, 0.472], ["O", 0.8566, 0.4476, 0.7405], ["O", 0.2992, 0.5333, 0.5125], ["Hf", 0.7716, 0.3902, 0.8559], ["O", 0.5582, 0.3731, 0.6488], ["Ta", 0.2097, 0.4045, 0.507], ["Ta", 0.5124, 0.9032, 0.5924], ["O", 0.016, 0.3558, 0.9662], ["O", 0.6689, 0.8639, 0.6212], ["O", 0.5646, 0.9915, 0.4756], ["O", 0.0665, 0.9764, 0.7855], ["O", 0.6062, 0.1521, 0.7969], ["O", 0.6464, 0.1095, 0.9657], ["Ta", 0.0527, 0.4119, 0.9153], ["Ta", 0.7315, 0.5041, 0.769], ["O", 0.0089, 0.5942, 0.783], ["O", 0.9158, 0.8032, 0.7993], ["Ta", 0.9555, 0.4394, 0.6901], ["Hf", 0.3971, 0.339, 0.6772], ["O", 0.4009, 0.5044, 0.8787], ["O", 0.4181, 0.186, 0.6502], ["O", 0.9931, 0.0047, 0.5648], ["O", 0.4872, 0.2847, 0.9399], ["Ta", 0.934, 0.9629, 0.8181], ["O", 0.8381, 0.2247, 0.8597], ["O", 0.53, 0.7167, 0.719], ["O", 0.2407, 0.3204, 0.554], ["O", 0.2796, 0.3097, 0.4676], ["O", 0.0603, 0.2787, 0.8863], ["O", 0.9718, 0.7305, 0.9546], ["O", 0.1815, 0.1291, 0.8424], ["O", 0.4327, 0.0323, 0.9426], ["Ta", 0.3568, 0.8612, 0.9288], ["Ta", 0.2618, 0.759, 0.8002], ["O", 0.6874, 0.2278, 0.4841], ["O", 0.1251, 0.1405, 0.9813], ["O", 0.2069, 0.4484, 0.9126], ["O", 0.8058, 0.4232, 0.663], ["Ta", 0.0636, 0.4488, 0.7928], ["O", 0.2241, 0.9385, 0.9528], ["O", 0.3335, 0.6416, 0.7601], ["O", 0.7899, 0.7822, 0.5541], ["O", 0.4114, 0.5594, 0.5895], ["O", 0.7728, 0.9271, 0.8442], ["O", 0.1308, 0.8139, 0.6272], ["O", 0.7941, 0.015, 0.5217], ["O", 0.1056, 0.0891, 0.7205], ["O", 0.1853, 0.6271, 0.6742], ["Hf", 0.9137, 0.8847, 0.5193], ["O", 0.3697, 0.1446, 0.7882], ["O", 0.1653, 0.7157, 0.4726], ["O", 0.0911, 0.4789, 0.5449], ["O", 0.6236, 0.0257, 0.8854], ["O", 0.3366, 0.4137, 0.9822], ["Ta", 0.6594, 0.4853, 0.6613], ["O", 0.881, 0.806, 0.6388], ["Hf", 0.1412, 0.3965, 0.5956], ["O", 0.1772, 0.04, 0.6276], ["O", 0.0357, 0.4689, 0.6428], ["O", 0.1221, 0.1408, 0.4495], ["Hf", 0.2395, 0.593, 0.8773], ["O", 0.1394, 0.5915, 0.9855], ["O", 0.3739, 0.6804, 0.8345], ["O", 0.3719, 0.8579, 0.4554], ["O", 0.0526, 0.585, 0.8977], ["O", 0.1831, 0.4829, 0.8264], ["Hf", 0.6748, 0.8589, 0.8983], ["O", 0.0249, 0.9505, 0.4808], ["O", 0.0938, 0.4678, 0.4705], ["Hf", 0.6512, 0.0818, 0.5132], ["O", 0.8856, 0.4595, 0.8981], ["O", 0.9901, 0.8652, 0.7115], ["Ta", 0.0338, 0.0892, 0.6076], ["O", 0.3509, 0.9249, 0.5868], ["O", 0.6326, 0.2464, 0.8763], ["Hf", 0.9575, 0.7141, 0.7452], ["Ta", 0.6053, 0.8505, 0.7346], ["O", 0.7877, 0.5756, 0.9519], ["O", 0.6646, 0.0806, 0.6604], ["O", 0.9943, 0.2775, 0.6899], ["Hf", 0.7616, 0.7402, 0.8179], ["O", 0.959, 0.617, 0.6941], ["O", 0.7755, 0.5609, 0.8236], ["O", 0.828, 0.737, 0.8822], ["O", 0.9459, 0.3826, 0.8241], ["Hf", 0.4792, 0.3461, 0.8771], ["O", 0.9054, 0.6158, 0.6027], ["O", 0.5618, 0.5707, 0.7861], ["Ta", 0.4256, 0.6379, 0.5423], ["O", 0.1745, 0.5965, 0.5994], ["O", 0.8796, 0.3649, 0.4562], ["O", 0.3297, 0.9453, 0.8777], ["O", 0.7859, 0.6714, 0.7587], ["O", 0.1399, 0.7727, 0.7578], ["Hf", 0.0099, 0.2018, 0.8379], ["O", 0.6372, 0.5123, 0.7173], ["O", 0.461, 0.9521, 0.6489], ["Hf", 0.0422, 0.6644, 0.6375]]}, "definitions": "The barrier for holes is the channel's valence edge less the insulator's, and that for electrons is the insulator's conduction edge less the channel's. By our own rule, the glass's valence edge passes over one filled level for every 20 anions, which in oxides usually puts it 0.2 to 0.7 eV under the highest, and with nitrogen can put it further. Its conduction edge passes over up to as many empty levels that are spread over fewer than ten atoms.", "notes_on_the_results": {"caveats": ["The channel has next to no gap in this calculation, and any that the real one has would lower the barrier for electrons."]}, "run_times": ["r²SCAN and HSE06 on the channel's crystal in our DFT code (8 atoms): 55 s on 16 vCPUs (Intel Xeon).", "melt, quench and vibrations of the glass with PET-MAD, 6 runs (99 atoms): 2,014 to 2,420 s each on 4 vCPUs (AMD EPYC).", "r²SCAN relaxation of the glass in our DFT code, 6 runs (99 atoms): 110 to 450 s each on 16 vCPUs (AMD EPYC, Intel Xeon).", "levels of the glass in our DFT code, once with HSE06 and twice with dielectric-dependent PBE0, 6 runs (99 atoms): 310 to 580 s each on 16 vCPUs (AMD EPYC, Intel Xeon).", "melt and quench of the insulator on the channel with PET-MAD, 10 runs (236 atoms): 723 to 1,510 s each on 16 vCPUs (AMD EPYC).", "r²SCAN relaxation of the stack in our DFT code, 10 runs (236 atoms): 329 to 1,243 s each on 16 vCPUs (Intel Xeon)."]}